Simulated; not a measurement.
{"formula": "K2LiCrBr6", "space_group": "P-3m1", "property": "magnetic ground state among collinear orders", "method": {"name": "r²SCAN+U+rVV10 (U = 1 eV on Cr)", "program": "dft", "known_error": "On oxides and halides with a U in our tests, it told rightly whether a magnet has a net moment or is an antiferromagnet in 158 of 184, missed measured ordered moments by 0.3 μB on average, and gave an order to 10 of 11 that really have none. Its competing phases and elements may have used any of our builds. Put on one zero, their energies agreed within 0.13 meV per atom in nine of ten, but about one magnetic run in fifty ended in another state."}, "notes": ["The moments are spins alone, and a site's is that within a sphere whose radius is about 0.4 of its atom's shortest bond.", "In our tests on five chlorides and bromides, the gap in r²SCAN with a U was up to 1.5 eV too narrow."], "caution": "Some of these results are doubtful; see the notes after them.", "structure": {"cell": {"a": 7.212, "c": 6.307}, "sites": [["K", "2d", "1/3", "2/3", 0.2926], ["Li", "1a", 0, 0, 0], ["Cr", "1b", 0, 0, 0.5], ["Br", "6i", 0.1638, 0.8362, 0.7328]], "relaxed_in": "r²SCAN+U+rVV10 (U = 1 eV on Cr)", "starting_structure": "a calculated one, made by putting other elements into a structure from the Materials Project or the Crystallography Open Database and relaxing it with the learned potential PET-OMat"}, "values": {"magnetic_order": "antiferromagnetic", "kind_of_order_is_decided_in_this_method": true, "net_moment_μB_per_formula_unit": 0.0, "site_moments_μB": {"Cr": [2.9, -2.9]}, "list_of_orders": [{"order": "the ground state's order (spins opposed in all of the Cr–Cr pairs at 6.31 Å and 2/3 at 7.21 Å)", "energy_meV_per_magnetic_atom": -2.7}, {"order": "spins opposed in none of the Cr–Cr pairs at 6.31 Å and 2/3 at 7.21 Å", "energy_meV_per_magnetic_atom": -2.6}, {"order": "spins opposed in all of the Cr–Cr pairs at 6.31 Å and none at 7.21 Å", "energy_meV_per_magnetic_atom": -0.1}, {"order": "parallel spins", "energy_meV_per_magnetic_atom": 0}]}, "ground_state": {"method": "r²SCAN+U+rVV10", "program": "dft", "energy_above_hull_meV_per_atom": 1}, "notes_on_the_results": {"notes": ["By their coarse meshes of k-points, the list's energies can be several meV off.", "Spins are opposed in all of the Cr–Cr pairs at 6.31 Å and in 2/3 at 7.21 Å. The spins form alternating (011) layers, 4.4 Å apart. With its spins parallel, the net moment is 3.00 μB per formula unit, which counts the spin outside the spheres too.", "This is the lowest state found from five collinear starts. The list's distances and energies, per Cr, are from rougher runs with fewer k-points, on the structure relaxed from parallel spins. With the full k-points, and relaxed only where that promised a gain, this state lies 2.7 meV per Cr below parallel spins. Relaxing this order promised next to no gain, so its structure is the one to which the parallel start relaxed. The list leaves out the state without moments, which lies at +3383."]}}